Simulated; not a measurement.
{"step": "Ni(CH2CHCH2)* → Ni(CH2CHCH)* + H*", "face": "NiAl(110)", "about": "Part of a network of reactions for the thermal atomic layer deposition of NiAl on itself. The slab was cut from the crystal at rev-vdW-DF2's lattice (a = 2.881 Å), and is 6.2 Å thick, with its lowest 50% of atoms held and Al and Ni outermost. In rev-vdW-DF2 it had the lowest surface energy of 8 endings of 5 low-index faces that aren't polar, each in its smallest cell, at chemical potentials midway between those of the film's equilibria with its two neighbouring solids. In rev-vdW-DF2's tests of this slab with Cl, CO and an adatom, a finer k-mesh than the energies' moved an energy of adsorption by up to 0.02 eV (1.2%), a wider cell (where the site was the same) by 0.01 eV (1.1%), and more held layers by 0.04 eV (2.9%), where the percentages are of those energies' mean size.", "method": "Plane-wave PAW DFT in our DFT code. rev-vdW-DF2 made the structures and vibrations, from starts that learned potentials proposed, and r²SCAN+rVV10, optB88-vdW and RPBE are single points on those structures. optB88-vdW is close kin to rev-vdW-DF2, so their agreement shows little, and RPBE has no dispersion, so it binds large fragments too weakly. A star marks what is adsorbed. Each fragment is alone in its cell on a clean face, where a film that grows is crowded and rough. Energies are electronic, with no zero-point energy unless they say so. The slab is Al32Ni32, with its lowest 32 atoms held, in a cell of 0.94 nm² by 22.5 Å, with a dipole correction. Its k-mesh is 2×2 shifted for structures and 3×3 for energies, which are extrapolated from a Gaussian smearing of 0.2 eV. Each energy had a search for lower electronic states. rev-vdW-DF2's also tested for a magnet, and the other methods have spin only where it found one. Wavenumbers are with the slab held still, so by the reduced mass the stretch of a bond to one of its atoms is too low, by up to about half where that atom is much the lighter. Reactants and products are each at their lowest found, and apart, from runs that aren't among those timed here. Atoms count as bonded within 1.22 times the sum of their covalent radii plus 0.1 Å, and hollows of different stacking aren't told apart.", "search": "The learned potential PET-MAD began 18 scans and 40 guesses with the bonds half made, and refined the lowest, which it also tried at 24 other places. Another learned potential climbed from 32 copies of the lowest tops. DFT tried 3 of the lowest paths, and a lower one may exist. Moves between sites and conformers are taken to be faster than the step. One calculator jumped between all these structures, which is the likely cause of any warning on its trajectory's energy.", "known_errors": ["Against 15 barriers of small molecules on Ru, Rh, Ir and NiAl, derived from measurements (three are those of functionals that match molecular beams, one of them RPBE), the mean absolute error was 0.41 eV (46% of the mean size) in rev-vdW-DF2, 0.50 (55%) in r²SCAN+rVV10, 0.35 (39%) in optB88-vdW and 0.16 (18%) in RPBE. On average rev-vdW-DF2 put the 7 from the gas 0.56 eV (77%) too low, the 5 splittings on the surface 0.29 eV (31%) too low and the 3 recombinations 0.28 eV (22%) too high. In rev-vdW-DF2, 29 differences between them of over 0.2 eV (0.87 on average) were 58% off, and 86% had the right sign. So rev-vdW-DF2 missed our pass mark (0.2 eV and 25%, with differences under 50% off and 85% right in sign). RPBE met it. Trends between faces are barely tested. No measured case had a halogen, a precursor or a large ligand, or was on Mo or a silicide.", "In all 26 whole reactions that were checked against tabulated enthalpies (of metal halides, carbonyls and RuO₄), all four methods put the way from the gaseous precursor to the film too far uphill, by a mean 1.6 to 1.9 eV a molecule (47% to 57% of the mean size). Their spread doesn't show this error, and how it's shared among the steps is unknown.", "A random 162 steps were searched again on PET-MAD alone, about three times as hard and from another seed. In rev-vdW-DF2 its top was over 0.1 eV lower (about 14% of a typical barrier) in 24, and that much higher in 11. Only 10 of the lower ones were converged saddles that lead to the products, and those were at most 0.5 eV lower.", "As a test of the program alone, VASP made r²SCAN+rVV10 single points on the same structures for 1099 steps of smaller fragments without spin. Its barriers differed from our DFT code's by a mean 0.004 eV (0.6% of their mean size), and by at most 0.03."], "outcome": "The top is a saddle that was converged on DFT's forces, with a negative curvature along its mode. DFT relaxations from its two sides gave the structures before and after it. Those could stop at 0.05 eV/Å, so either may be a shelf and no true minimum.", "top_above_the_reactants_eV": {"rev-vdW-DF2": 1.24, "r²SCAN+rVV10": 1.19, "optB88-vdW": 1.39, "RPBE": 1.52, "range": "0.33 eV, 25% of their mean size (0.20 eV without RPBE)"}, "reaction_energy_eV": {"rev-vdW-DF2": 0.55, "r²SCAN+rVV10": 0.41, "optB88-vdW": 0.65, "RPBE": 0.95, "range": "0.54 eV, 84% of their mean size (0.24 eV without RPBE)", "signs": "agree"}, "rates": {"about": "By transition-state theory, at kT/h over the highest in free energy of the top and the two sides, with no tunnelling, diffusion or count of equivalent paths. Where two fragments meet, a constant is per site, and is to be multiplied by both coverages. The adsorbate's atoms vibrate harmonically on a rigid slab, with imaginary modes and those under 50 cm⁻¹ raised to that, which understates the entropy of what is loosely bound.", "°C": [200, 300, 400], "forward": {"rev-vdW-DF2_zero_point_change_to_the_top_eV": -0.18, "rev-vdW-DF2_prefactor_over_the_top_at_300_°C_per_s": "6.5e+11", "log10_rate_constant_per_s": {"rev-vdW-DF2": [0.4, 2.4, 3.9], "r²SCAN+rVV10": [1.0, 2.9, 4.3], "optB88-vdW": [-1.2, 1.1, 2.7], "RPBE": [-2.5, 0.0, 1.8], "range": [3.5, 2.9, 2.5], "range_without_RPBE": [2.2, 1.8, 1.6]}}, "backward": {"rev-vdW-DF2_zero_point_change_to_the_top_eV": 0.0, "rev-vdW-DF2_prefactor_over_the_top_at_300_°C_per_s": "1.2e+13", "log10_rate_constant_per_s": {"rev-vdW-DF2": [5.6, 6.9, 7.9], "r²SCAN+rVV10": [4.7, 6.2, 7.3], "optB88-vdW": [5.1, 6.5, 7.5], "RPBE": [6.9, 8.0, 8.8], "range": [2.2, 1.8, 1.5], "range_without_RPBE": [0.9, 0.7, 0.6]}}}, "in_rev-vdW-DF2": {"apart": {"Ni(CH2CHCH2)*": "Ni to 2 Al and 2 Ni", "Ni(CH2CHCH)*": "Ni to 2 Al and 2 Ni; C to 1 Al and 2 Ni", "H*": "H to 1 Al and 2 Ni"}, "along_the_path": {"before": {"eV_against_the_top_on_the_structures_mesh": -1.23, "parting_C2–H4_Å": 1.1, "bonded": "Ni to 2 Al and 2 Ni"}, "top": {"eV_against_the_top_on_the_structures_mesh": 0.0, "parting_C2–H4_Å": 1.62, "bonded": "Ni to 2 Al and 2 Ni; C to 1 Ni; H to 1 Ni"}, "after": {"eV_against_the_top_on_the_structures_mesh": -0.26, "parting_C2–H4_Å": 2.59, "bonded": "Ni to 2 Al and 2 Ni; C to 2 Al and 1 Ni; H to 1 Al and 2 Ni"}}, "at_the_top": {"bonds_to_the_slab_Å": {"Ni1–Ni(s)": [2.31, 2.38], "Ni1–Al(s)": [2.4, 2.46], "C2–Ni(s)": [2.02], "H4–Ni(s)": [1.58]}, "own_bonds_Å": {"Ni1–C2": 1.98, "C2–H3": 1.1, "Ni1–C5": 1.99, "C2–C5": 1.41, "C5–H6": 1.1, "Ni1–C7": 2.1, "C5–C7": 1.44, "C7–H8": 1.09, "C7–H9": 1.1}, "bader_charge_e": -1.03, "bader_charges_e": {"Ni1": -0.41, "C2": -0.3, "H3": 0.03, "H4": -0.09, "C5": -0.09, "H6": 0.04, "C7": -0.27, "H8": 0.04, "H9": 0.01}, "work_function_eV": {"clean": 4.89, "with_it": 4.29}, "d_band_centre_of_the_bonded_atoms_when_clean_eV": -1.53, "largest_move_of_a_slab_atom_Å": 0.46, "wavenumbers_cm-1": "939i 74 119 141 157 193 274 327 397 448 481 611 695 808 873 926 968 1050 1170 1223 1368 1417 1488 2900 2999 3016 3063", "structure_Å": "Ni1 0.00 0.00 1.49; C2 0.72 1.75 2.08; H3 0.22 2.64 2.47; H4 1.88 2.44 1.18; C5 1.05 0.74 3.02; H6 0.62 0.82 4.02; C7 1.71 -0.47 2.62; H8 1.69 -1.31 3.32; H9 2.68 -0.39 2.12; Al(s) -1.59 1.24 0.08; Al(s) 1.65 -1.09 0.12; Ni(s) 1.08 1.60 0.10; Ni(s) -0.92 -1.30 -0.19"}}, "run_times": ["a search for a fragment's poses with the learned potential PET-MAD (73 atoms): 301 s on 16 vCPUs (AMD EPYC).", "a search for a step's saddles with the learned potential PET-MAD (73 atoms): 390 s on 16 vCPUs (AMD EPYC).", "rev-vdW-DF2 search for a saddle and its ends in our DFT code, with the learned potential PET-MAD choosing the steps (73 atoms): 723 s on 16 vCPUs (AMD EPYC).", "rev-vdW-DF2 relaxation of a slab in our DFT code (64 atoms): 23 s on 16 vCPUs (AMD EPYC).", "rev-vdW-DF2 single point on a slab in our DFT code, with a search for lower electronic states, 3 runs (64 to 73 atoms): 11 to 234 s each on 16 vCPUs (AMD EPYC).", "r²SCAN+rVV10 single point on a slab in our DFT code, with a search for lower electronic states, 2 runs (64 to 73 atoms): 71 to 124 s each on 16 vCPUs (AMD EPYC).", "optB88-vdW single point on a slab in our DFT code, with a search for lower electronic states, 2 runs (64 to 73 atoms): 18 to 46 s each on 16 vCPUs (AMD EPYC).", "RPBE single point on a slab in our DFT code, with a search for lower electronic states, 2 runs (64 to 73 atoms): 17 to 25 s each on 16 vCPUs (AMD EPYC).", "searches for saddles and their ends with a learned potential, and not DFT (73 atoms): 18 s on one shared H100.", "rev-vdW-DF2 force constants of an adsorbate by finite differences in our DFT code, 2 runs (73 atoms): 228 to 351 s each on 16 vCPUs (AMD EPYC)."]}